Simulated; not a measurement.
{"formula": "SrCu2(BO3)2", "space_group": "I-42m", "property": "orbital make-up of the electronic states", "method": {"name": "r²SCAN, with Löwdin's projections of the states", "program": "our DFT code", "known_error": "In our tests on 61 crystals, our DFT code and VASP agreed within 0.05 eV on a centre and 1 point on a share nine times in ten, but another choice of orbitals often changes a share by 10 to 60% of itself, and typically moves a centre by 0.1 eV, or by 0.3 for an early metal's d and 0.7 for a metal's p."}, "notes": ["Our DFT code projects the states on free atoms' orbitals, made orthogonal by Löwdin's method, and our own script averages over energy, so counts and shares are approximate.", "A shell's centre is the mean energy of the middle 80% of its filled states, over all its element's atoms, and its marks are the means around their 10% and 90% points. Its count includes its share of the bonds, so a formally empty shell has one too.", "What a shell has below the lowest energy that is counted, as in the 2s bands of N, O and F, is left out, so its count can be short.", "Energies are from the valence-band top, and states are counted down to −12 eV. A shell may have gaps between its marks, so its centre is a mean and needn't be a level. Weight in a distant band can pull a mark far out, and the centre too.", "The shares of the highest filled and the lowest empty state are means over any states that are degenerate with them. Those within 0.3 eV can differ, since a flatter band nearby can outweigh that state.", "The rest of the states lies in shells that aren't named, such as most elements' outer s, or in no orbital, as between the atoms. Most metals' empty p shells aren't projected on, so their neighbours' counts and shares take in part of that weight.", "The empty d shell of Sr is projected on for the shares, and not for the counts.", "The d shell of Sr is wide enough to take in part of the neighbours' states, so its weight in the filled states can be too high.", "The remaining notes are on the crystal's structure and ground state.", "A non-collinear magnetic order, of which none was calculated, may be lower.", "r²SCAN can choose the wrong magnetic order, or give one to a crystal that really has none."], "caution": "The crystal's structure or ground state is in some doubt; see the notes after the results.", "values": {"filled_shells": {"Cu 3d": {"electrons_per_atom": 9.2, "centre_eV": -2.23, "lower_mark_eV": -4.8, "upper_mark_eV": -1.0}, "B 2p": {"electrons_per_atom": 1.0, "centre_eV": -5.39, "lower_mark_eV": -6.7, "upper_mark_eV": -3.1}, "O 2p": {"electrons_per_atom": 5.0, "centre_eV": -3.94, "lower_mark_eV": -6.8, "upper_mark_eV": -1.4}}, "shares_within_0.3_eV_of_the_valence_band_top_percent": {"O 2p": 57, "Cu 3d": 36, "Sr 4d": 1, "the rest": 5}, "shares_within_0.3_eV_of_the_conduction_band_bottom_percent": {"Cu 3d": 62, "O 2p": 31, "B 2p": 1, "Sr 4d": 1, "the rest": 6}, "shares_of_the_highest_filled_state_percent": {"O 2p": 60, "Cu 3d": 35, "Sr 4d": 1, "the rest": 4}, "shares_of_the_lowest_empty_state_percent": {"Cu 3d": 65, "O 2p": 25, "B 2p": 1, "Sr 4d": 1, "the rest": 7}}, "structure": {"cell": {"a": 8.994, "c": 6.689}, "sites": [["Sr", "4c", 0, 0.5, 0], ["Cu", "8i", 0.1149, 0.1149, 0.2203], ["B", "8i", 0.2042, 0.2042, 0.759], ["O", "8i", 0.0984, 0.0984, 0.7911], ["O", "16j", 0.1462, 0.3281, 0.244]], "relaxed_in": "r²SCAN", "starting_structure": "a measured one from the Crystallography Open Database"}, "ground_state": {"method": "r²SCAN", "program": "our DFT code", "energy_above_hull_meV_per_atom": 35, "magnetic_order": "antiferromagnetic"}, "notes_on_the_results": {"notes": ["The remaining notes are on the crystal's structure and ground state.", "Without a U, the gap in r²SCAN of a compound with moments on an open d shell can be several times too narrow."]}, "run_times": {"this_property": ["Our DFT code, r²SCAN single point with density of states, 2 runs (22 atoms, 5×5×5 k-mesh, 11×11×11 k-mesh for the density of states, spin-polarised): 3.2 to 3.8 min each on 16 vCPUs (AMD EPYC).", "Of these, the runs added for the analysis of the shells used 61 vCPU-minutes.", "Of these, the runs added for the analysis of the band edges used 51 vCPU-minutes."]}}